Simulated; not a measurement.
{"formula": "Ba6MgIn5", "space_group": "Cmmm", "property": "magnetic moments under pressure", "method": {"name": "r²SCAN, from cells of slightly less and more volume with the shape and atoms relaxed, at 0 K", "program": "dft", "known_error": "In our tests of r²SCAN on three strongly magnetic metals, the net moment's fall with pressure was within 12% of the measured one in two of them, but three times too small in YFe₂, and in 29 crystals whose d ln m/d ln V was 1 or more, another meta-GGA found no magnetic order in half, and typically differed by a factor of two in the rest."}, "caution": "The crystal's structure or ground state is in some doubt; see the notes after the results.", "structure": {"cell": {"a": 6.065, "b": 18.212, "c": 8.572}, "sites": [["Ba", "4k", 0, 0, 0.2554], ["Ba", "8n", 0, 0.3306, 0.251], ["Mg", "2b", 0.5, 0, 0], ["In", "2c", 0.5, 0, 0.5], ["In", "4i", 0, 0.161, 0], ["In", "4j", 0, 0.1649, 0.5]], "relaxed_in": "r²SCAN", "starting_structure": "a calculated one from the Alexandria database"}, "values": {"log_moment_slope_with_log_volume": 3.04, "hydrostatic_bulk_modulus_GPa": 22.4}, "ground_state": {"method": "r²SCAN", "program": "dft", "energy_above_hull_meV_per_atom": 61, "magnetic_order": "antiferromagnetic"}, "notes_on_the_results": {"notes": ["With 2% less and more volume (steps of 0.02 in ln V), and the shape and atoms relaxed, in the same magnetic order, the pressure changes by +0.47 and −0.43 GPa, which is a bulk modulus of 22.4 GPa. Each 1% of volume changes a by 0.33%, b by 0.33% and c by 0.34%.", "The integral of the spin density's size, which is 0.28 μB per atom, changes by −6.33% when squeezed and by +5.82% when stretched, so d ln m/d ln V is 3.04.", "The remaining notes are on the crystal's structure and ground state.", "Only some starts reach its moments, and DFT often gives such a metal moments that the real one lacks, so this one's may not be real."]}, "run_times": {"this_property": ["r²SCAN relaxation in a fixed cell, 6 runs (24 atoms, 96 k-points, spin-polarised): from 43 s (2 steps) to 2.1 min (3 steps) on 16 vCPUs (AMD EPYC), summing to 7.5 min."]}}